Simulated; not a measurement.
{"formula": "ZnInGaO4", "crystal": "ordered InGaZnO4", "space_group": "R3m", "property": "how much a point defect lowers the lattice thermal conductivity", "of": {"defect": "Ag on Ga's site", "site": "3a (0, 0, 0.4313)", "charge": 0, "unpaired_electrons": 0, "guest's_distance_from_that_site_in_r²SCAN_Å": 0.02, "masses_amu": {"Ag": 107.9, "Ga": 69.7}, "1e20_per_cm3_as_percent_of_the_atoms": 0.12}, "series": ["Defects on Ga's site in ordered InGaZnO4, at a charge of 0, as scatterers of heat", "Ag on Ga's site in ordered InGaZnO4, at each charge, as a scatterer of heat", "Ag on Ga's site in different crystals, at a charge of 0, as a scatterer of heat"], "method": {"programs": "VASP 6.6.1 for the forces, phono3py 4.13 for three-phonon scattering and the Boltzmann equation, FourPhonon 1.3 for four-phonon scattering, and our own scripts for the sum over the three lowest branches, isotope scattering (by Tamura's formula), relaxations, force constants and T-matrix", "steps": ["The defect's spin and starting structure were taken from a separate search of ours in VASP, among several structures. By that search's energies in r²SCAN, set against HSE06's band edges, this is its stable charge for Fermi levels from 0 to 2 eV above the valence-band top, in a gap of 3.03 eV.", "It was relaxed in r²SCAN in supercells of 63 and 175 sites, and from r²SCAN's structure in HSE06 and in PBEsol in 63, each at that method's own lattice constants. Its distances and stretching constants are given for the large supercell in r²SCAN, and for the small one in the other two.", "In each of those, force constants were calculated for the guest and its first neighbours, and for any far-moved or spin-bearing atoms and their neighbours, by moves of ±0.02 Å, with symmetry used for equivalent atoms. In r²SCAN's small supercell that was done for the nearest 15 atoms, out to about the second neighbours, and every method takes the outer ones' part from there. HSE06 and PBEsol take the change from the small supercell to the large one from r²SCAN. Further out, to about 9 Å, the change in the force constants comes from the defect's strain and the pure crystal's third-order constants.", "Each phonon's rate of scattering is the T-matrix's, which holds to all orders for one defect in an endless crystal (after Mingo and others, 2010). It's averaged over the defect's orientations, multiplied by the concentration, and added to the phonon's other rates. A rate that is given for a frequency is a weighted mean over the phonons within about 12% of it, each scaled to it as the fourth power (or within about 20% and as the square, for the pure crystal's). So near a sharp resonance it can be far from the rate at that very frequency. Mass and bonds interfere, so their separate parts don't add up to the whole. A resonance here is a frequency at which one scattering channel's phase shift rises through an odd multiple of π/2, where that channel scatters as strongly as it can. It may be sharp or very broad, and is counted only if the shift goes on by at least 0.1π before it falls back. The shifts are found with the crystal's spectrum smoothed over about 0.2% of its highest frequency, so a resonance that needs a sharper feature of that spectrum, such as a flat band's edge, isn't counted. In 200 tests on coarser grids of frequencies and wavevectors, 96% gave the same result within 3%. In the others the lowest resonance moved by up to 60%, or was found on only one grid.", "The pure crystal was relaxed in each method, at 0 K and with no thermal expansion. HSE06's was relaxed in r²SCAN with the hybrid's change in the forces and stress added, as found in a supercell of 63 atoms.", "Its harmonic force constants come from moving each atom by ±0.02 Å, in r²SCAN in a supercell of 224 atoms. HSE06's and PBEsol's are those, plus the method's own difference from r²SCAN in 63 atoms. Each supercell has one k-point, away from Γ, and a cutoff of 420 eV. The dipoles' long-range part has VASP's Born charges in PBEsol, and the electronic permittivity in r²SCAN from our DFT code. It's multiplied by 1.07 in HSE06 and 0.89 in PBEsol, as fitted to their distant force constants.", "Its third- and fourth-order constants were fitted to the forces in small, randomly shaken supercells, in r²SCAN and in PBEsol. HSE06 has no fit of its own. It takes r²SCAN's, with the third order multiplied by 0.97, the ratio of the two methods' cubic forces in one shaken supercell.", "The conductivity is the lattice's alone, with three-phonon, four-phonon and natural isotope scattering, and is a mean over directions unless one is named. Relaxation times were summed over a mesh of 4,761 wavevectors, except in the three lowest branches, which our own script summed over 6,000 distinct ones that crowd towards Γ. There the three- and four-phonon rates are interpolated, with the three-phonon ones near Γ calculated on meshes two and four times as fine. For longer waves than were calculated, both are taken to fall as the square of the frequency. What the full solution of the Boltzmann equation adds to the relaxation times' result was taken from a mesh of 729 wavevectors, and the tunnelling between branches was added."], "known_error": "This method missed our pass mark against measurements at 300 K. For 11 impurities that give few free carriers, r²SCAN's added thermal resistivity is typically off by a factor of 1.6, either way, where the mark was 1.5. The worst three are off by 2.5 to 3, and the conductivity itself typically by 22%. Of 21 pairs of their samples that differ clearly, 15 are in the right order. A twelfth impurity gave no result. No oxide is in that check. The change in the force constants is cut off beyond the nearest atoms, in every method alike. Against r²SCAN's own forces for a frozen sound wave, on ten dopants, that put the bonds' part of the scattering off by about 10% in the middle of the acoustic band, and by a typical factor of 1.5 (2.7 at worst) at the lowest frequencies tested, either way. Against published calculations of 12 defects, r²SCAN's added resistivity is within 40% for nine. For three shallow dopants it's about two to four times smaller than theirs, which we haven't explained."}, "results": {"r²SCAN": {"mean_conductivity_at_300_K_W_per_m_K": {"pure": 24.6, "1e17 per cm³": 24.6, "1e18 per cm³": 24.5, "1e19 per cm³": 23.7, "1e20 per cm³": 19.8, "1e21 per cm³": 12.4}, "defects_per_cm3_that_lower_it_by": {"a tenth": 3.4e+19, "half": "over 1e21"}, "with_1e20_defects_per_cm3": {"fall_at_300_K_percent": 20, "added_thermal_resistivity_at_300_K_m_K_per_kW": 9.9, "conductivity_at_300_K_with_part_of_the_scattering_W_per_m_K": {"the change of mass alone": 24.1, "the change of the bonds alone": 20.9}, "other_conductivities_W_per_m_K": {"across c, at 300 K": {"pure": 27.8, "with_defects": 21.5}, "along c, at 300 K": {"pure": 18.2, "with_defects": 16.3}, "at 200 K": {"pure": 43.5, "with_defects": 32.0}, "at 400 K": {"pure": 17.2, "with_defects": 14.5}, "at 600 K": {"pure": 10.6, "with_defects": 9.44}, "with boundaries that limit free paths to 20 nm, at 300 K": {"pure": 5.76, "with_defects": 4.83}, "with boundaries that limit free paths to 100 nm, at 300 K": {"pure": 10.4, "with_defects": 7.97}, "with boundaries that limit free paths to 1000 nm, at 300 K": {"pure": 17.0, "with_defects": 12.8}}, "below_which_half_of_the_heat_is_carried_by_relaxation_times_at_300_K": {"frequency_THz": {"pure": 1.7}, "free_path_nm": {"pure": 180}}, "mean_scattering_rates_of_phonons_at_300_K_per_ns": {"0.5 THz": {"by_the_defects": 0.025, "by_their_mass_alone": 0.0018, "by_their_bonds_alone": 0.022, "in_the_pure_crystal": 1.8}, "1 THz": {"by_the_defects": 0.43, "by_their_mass_alone": 0.03, "by_their_bonds_alone": 0.34, "in_the_pure_crystal": 8.0}, "1.5 THz": {"by_the_defects": 3.4, "by_their_mass_alone": 0.19, "by_their_bonds_alone": 2.0, "in_the_pure_crystal": 21}, "2 THz": {"by_the_defects": 46, "by_their_mass_alone": 0.53, "by_their_bonds_alone": 14, "in_the_pure_crystal": 37}, "3 THz": {"by_the_defects": 61, "by_their_mass_alone": 1.1, "by_their_bonds_alone": 60, "in_the_pure_crystal": 130}, "4 THz": {"by_the_defects": 62, "by_their_mass_alone": 12, "by_their_bonds_alone": 51, "in_the_pure_crystal": 170}}}, "lowest_resonance": {"frequency_THz": 2.3}, "the_guest's_neighbours": [{"to": "1 O", "distance_Å": 1.98, "stretching_constant_eV_per_Å2": 12.9}, {"to": "1 O", "distance_Å": 2.0, "stretching_constant_eV_per_Å2": 11.0}, {"to": "3 O", "distance_Å": 2.13, "stretching_constant_eV_per_Å2": 4.5}], "Ga's_neighbours_in_the_pure_crystal": [{"to": "3 O", "distance_Å": 1.92, "stretching_constant_eV_per_Å2": 7.7}, {"to": "1 O", "distance_Å": 1.95, "stretching_constant_eV_per_Å2": 5.6}, {"to": "1 O", "distance_Å": 1.97, "stretching_constant_eV_per_Å2": 5.3}], "principal_stiffnesses_against_moving_that_atom_alone_eV_per_Å2": {"Ag": [12.9, 12.9, 30.5], "Ga in the pure crystal": [17.6, 20.7, 20.7]}}, "HSE06": {"mean_conductivity_at_300_K_W_per_m_K": {"pure": 25.5, "1e17 per cm³": 25.5, "1e18 per cm³": 25.4, "1e19 per cm³": 24.6, "1e20 per cm³": 20.7, "1e21 per cm³": 13.3}, "defects_per_cm3_that_lower_it_by": {"a tenth": 3.7e+19, "half": "over 1e21"}, "with_1e20_defects_per_cm3": {"fall_at_300_K_percent": 19, "added_thermal_resistivity_at_300_K_m_K_per_kW": 9.0, "conductivity_at_300_K_with_part_of_the_scattering_W_per_m_K": {"the change of mass alone": 24.9, "the change of the bonds alone": 21.9}, "other_conductivities_W_per_m_K": {"across c, at 300 K": {"pure": 28.7, "with_defects": 22.5}, "along c, at 300 K": {"pure": 19.1, "with_defects": 17.2}, "at 200 K": {"pure": 44.8, "with_defects": 33.4}, "at 400 K": {"pure": 17.8, "with_defects": 15.1}, "at 600 K": {"pure": 11.0, "with_defects": 9.84}, "with boundaries that limit free paths to 20 nm, at 300 K": {"pure": 5.88, "with_defects": 4.97}, "with boundaries that limit free paths to 100 nm, at 300 K": {"pure": 10.7, "with_defects": 8.25}, "with boundaries that limit free paths to 1000 nm, at 300 K": {"pure": 17.4, "with_defects": 13.2}}, "below_which_half_of_the_heat_is_carried_by_relaxation_times_at_300_K": {"frequency_THz": {"pure": 1.7}, "free_path_nm": {"pure": 180}}, "mean_scattering_rates_of_phonons_at_300_K_per_ns": {"0.5 THz": {"by_the_defects": 0.021, "by_their_mass_alone": 0.0017, "by_their_bonds_alone": 0.018, "in_the_pure_crystal": 1.7}, "1 THz": {"by_the_defects": 0.34, "by_their_mass_alone": 0.028, "by_their_bonds_alone": 0.27, "in_the_pure_crystal": 8.2}, "1.5 THz": {"by_the_defects": 2.3, "by_their_mass_alone": 0.17, "by_their_bonds_alone": 1.4, "in_the_pure_crystal": 20}, "2 THz": {"by_the_defects": 22, "by_their_mass_alone": 0.49, "by_their_bonds_alone": 7.8, "in_the_pure_crystal": 35}, "3 THz": {"by_the_defects": 59, "by_their_mass_alone": 0.9, "by_their_bonds_alone": 57, "in_the_pure_crystal": 120}, "4 THz": {"by_the_defects": 60, "by_their_mass_alone": 12, "by_their_bonds_alone": 50, "in_the_pure_crystal": 170}}}, "lowest_resonance": {"frequency_THz": 2.5}, "the_guest's_neighbours": [{"to": "1 O", "distance_Å": 1.96, "stretching_constant_eV_per_Å2": 13.2}, {"to": "1 O", "distance_Å": 1.97, "stretching_constant_eV_per_Å2": 12.3}, {"to": "2 O"}, {"to": "1 O", "distance_Å": 2.12, "stretching_constant_eV_per_Å2": 4.3}], "Ga's_neighbours_in_the_pure_crystal": [{"to": "3 O", "distance_Å": 1.91, "stretching_constant_eV_per_Å2": 7.0}, {"to": "2 O", "distance_Å": 1.96}], "principal_stiffnesses_against_moving_that_atom_alone_eV_per_Å2": {"Ag": [13.8, 13.8, 33.3], "Ga in the pure crystal": [17.0, 20.2, 20.2]}}, "PBEsol": {"mean_conductivity_at_300_K_W_per_m_K": {"pure": 23.3, "1e17 per cm³": 23.3, "1e18 per cm³": 23.2, "1e19 per cm³": 22.5, "1e20 per cm³": 19.0, "1e21 per cm³": 12.1}, "defects_per_cm3_that_lower_it_by": {"a tenth": 3.9e+19, "half": "over 1e21"}, "with_1e20_defects_per_cm3": {"fall_at_300_K_percent": 18, "added_thermal_resistivity_at_300_K_m_K_per_kW": 9.6, "conductivity_at_300_K_with_part_of_the_scattering_W_per_m_K": {"the change of mass alone": 22.8, "the change of the bonds alone": 20.1}, "other_conductivities_W_per_m_K": {"across c, at 300 K": {"pure": 26.2, "with_defects": 20.7}, "along c, at 300 K": {"pure": 17.5, "with_defects": 15.8}, "at 200 K": {"pure": 41.0, "with_defects": 30.8}, "at 400 K": {"pure": 16.3, "with_defects": 13.9}, "at 600 K": {"pure": 10.2, "with_defects": 9.14}, "with boundaries that limit free paths to 20 nm, at 300 K": {"pure": 5.48, "with_defects": 4.63}, "with boundaries that limit free paths to 100 nm, at 300 K": {"pure": 9.81, "with_defects": 7.65}, "with boundaries that limit free paths to 1000 nm, at 300 K": {"pure": 16.0, "with_defects": 12.3}}, "below_which_half_of_the_heat_is_carried_by_relaxation_times_at_300_K": {"frequency_THz": {"pure": 1.6}, "free_path_nm": {"pure": 190}}, "mean_scattering_rates_of_phonons_at_300_K_per_ns": {"0.5 THz": {"by_the_defects": 0.025, "by_their_mass_alone": 0.002, "by_their_bonds_alone": 0.022, "in_the_pure_crystal": 1.9}, "1 THz": {"by_the_defects": 0.42, "by_their_mass_alone": 0.033, "by_their_bonds_alone": 0.33, "in_the_pure_crystal": 8.4}, "1.5 THz": {"by_the_defects": 3.3, "by_their_mass_alone": 0.2, "by_their_bonds_alone": 1.9, "in_the_pure_crystal": 22}, "2 THz": {"by_the_defects": 44, "by_their_mass_alone": 0.58, "by_their_bonds_alone": 14, "in_the_pure_crystal": 40}, "3 THz": {"by_the_defects": 64, "by_their_mass_alone": 1.6, "by_their_bonds_alone": 62, "in_the_pure_crystal": 120}, "4 THz": {"by_the_defects": 52, "by_their_mass_alone": 16, "by_their_bonds_alone": 45, "in_the_pure_crystal": 190}}}, "lowest_resonance": {"frequency_THz": 2.3}, "the_guest's_neighbours": [{"to": "1 O", "distance_Å": 1.97, "stretching_constant_eV_per_Å2": 13.0}, {"to": "1 O", "distance_Å": 1.99, "stretching_constant_eV_per_Å2": 10.6}, {"to": "2 O"}, {"to": "1 O", "distance_Å": 2.12, "stretching_constant_eV_per_Å2": 4.7}], "Ga's_neighbours_in_the_pure_crystal": [{"to": "3 O", "distance_Å": 1.91, "stretching_constant_eV_per_Å2": 6.9}, {"to": "1 O", "distance_Å": 1.96}, {"to": "1 O", "distance_Å": 1.97}], "principal_stiffnesses_against_moving_that_atom_alone_eV_per_Å2": {"Ag": [12.8, 12.8, 29.7], "Ga in the pure crystal": [16.3, 19.0, 19.0]}}}, "structure": {"host": {"cell_in_Å": {"r²SCAN": {"a": 3.317, "c": 25.809}, "HSE06": {"a": 3.313, "c": 25.837}, "PBEsol": {"a": 3.317, "c": 25.791}}, "sites_in_r²SCAN": [["Zn", "3a", 0.0, 0.0, -0.0004], ["In", "3a", 0.0, 0.0, 0.2153], ["Ga", "3a", 0.0, 0.0, 0.4313], ["O", "3a", 0.0, 0.0, 0.0973], ["O", "3a", 0.0, 0.0, 0.3548], ["O", "3a", 0.0, 0.0, 0.507], ["O", "3a", 0.0, 0.0, 0.9232]], "starting_structure": "a calculated one from the Materials Project"}, "the_guest's_place_in_r²SCAN_as_fractions_of_the_cell": [0.0, 0.0, 0.431], "nearby_atoms_in_r²SCAN_in_Å_from_the_guest_with_x_along_a_and_y_in_the_plane_of_a_and_b": [["Ag", 0.0, 0.0, 0.0], ["O", 0.0, 0.0, 1.98], ["O", 0.0, 0.0, -2.0], ["O", -1.85, 1.07, -0.09], ["O", 0.0, -2.13, -0.09], ["O", 1.85, 1.07, -0.09], ["Zn", -1.72, 1.0, -2.48], ["Zn", 0.0, -1.99, -2.48], ["Zn", 1.72, 1.0, -2.48], ["Ga", 1.69, -2.91, 0.01], ["Ga", 1.68, 2.92, 0.01], ["Ga", -1.68, 2.92, 0.01], ["Ga", 3.37, -0.01, 0.01], ["Ga", -3.37, -0.01, 0.01], ["Ga", -1.69, -2.92, 0.01]]}, "notes": {"on all the methods": ["These values are for this defect alone, spread at random, with no clusters or precipitates. The higher concentrations may be far more than the crystal can dissolve.", "In r²SCAN the defect has less symmetry in the small supercell than in the large one. So where HSE06 and PBEsol split neighbours or stiffnesses that are alike in r²SCAN, that's probably their small supercell's doing.", "Spin–orbit coupling is left out.", "In r²SCAN, the added resistivity at 1e20 per cm³ changes by 0.19% without the finest mesh of wavevectors, by relaxation times, and by 4.1% if the second neighbours' own force constants come from the strain alone.", "The real material's atoms are disordered, which scatters phonons strongly. This ordered model conducts much better, so a defect lowers its conductivity by a larger share.", "The pure crystal's own force constants and scattering rates were calculated once beforehand, in 1,491 core-hours, which the runs below leave out."]}, "run_times": ["r²SCAN relaxation in VASP (63 atoms): 1,561 s on 16 vCPUs (AMD EPYC).", "r²SCAN force constants in VASP, 2 runs (63 atoms): 3,096 to 3,142 s each on 16 vCPUs (AMD EPYC).", "the change in the force constants, and the supercell's stability, 4 runs: 1 to 2 s each on 4 vCPUs (AMD EPYC, Intel Xeon).", "r²SCAN relaxation in VASP (175 atoms): 1,728 s on 32 vCPUs (AMD EPYC).", "r²SCAN force constants in VASP, 4 runs (175 atoms): 2,272 to 3,721 s each on 32 vCPUs (AMD EPYC, Intel Xeon).", "the T-matrix, and the Boltzmann equation in phono3py, 3 runs: 259 to 371 s each on 16 vCPUs (AMD EPYC, Intel Xeon).", "the scattering's phase shifts, for any resonances, 3 runs: 53 to 66 s each on 16 vCPUs (AMD EPYC).", "HSE06 relaxation in VASP (63 atoms): 1,460 s on 16 vCPUs (Intel Xeon).", "HSE06 force constants in VASP, 5 runs (63 atoms): 1,899 to 3,169 s each on 16 vCPUs (AMD EPYC, Intel Xeon).", "PBEsol relaxation in VASP (63 atoms): 210 s on 16 vCPUs (AMD EPYC).", "PBEsol force constants in VASP (63 atoms): 1,777 s on 16 vCPUs (AMD EPYC)."]}